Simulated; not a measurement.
{"formula": "K2LiBaBr5", "space_group": "Cmc2_1", "property": "electric field gradients and quadrupole couplings", "method": {"name": "r²SCAN+rVV10", "program": "dft", "known_error": "In our tests on 74 crystals, 83 quadrupole couplings of various elements lay typically 10% from the measured ones, and within 25% four times in five, though small ones can be far off."}, "notes": ["The gradients are for atoms at rest. Vzz is the tensor's principal value of largest size. A coupling is the size of eQVzz/h, for the isotope's tabulated quadrupole moment Q (Stone, IAEA, INDC(NDS)-0833, 2021). A site's number counts its element's sites in the structure's order.", "The remaining notes are on the crystal's structure and ground state.", "The gap of a halide in r²SCAN+rVV10 is typically 25 to 35% too narrow, by our tests."], "caution": "Some of these results are doubtful; see the notes after them.", "values": {"sites": {"K1": {"Vzz_1e21_V_per_m2": 1.25, "asymmetry": 0.61, "isotope": "39K", "quadrupole_coupling_size_MHz": 1.82, "highest_NQR_line_MHz": 0.966}, "K2": {"Vzz_1e21_V_per_m2": 1.8, "asymmetry": 0.09, "isotope": "39K", "quadrupole_coupling_size_MHz": 2.62, "highest_NQR_line_MHz": 1.31}, "Li": {"Vzz_1e21_V_per_m2": -0.077, "asymmetry": 0.99, "isotope": "7Li", "quadrupole_coupling_size_MHz": 0.075, "highest_NQR_line_MHz": 0.043}, "Ba": {"Vzz_1e21_V_per_m2": 4.92, "asymmetry": 0.25, "isotope": "137Ba", "quadrupole_coupling_size_MHz": 28.1, "highest_NQR_line_MHz": 14.2}, "Br1": {"Vzz_1e21_V_per_m2": -4.4, "asymmetry": 0.36, "Vzz_axis": "at 78° to its shortest bond (to Li)", "isotope": "79Br", "quadrupole_coupling_size_MHz": 32.8, "highest_NQR_line_MHz": 16.8}, "Br2": {"Vzz_1e21_V_per_m2": -4.96, "asymmetry": 0.18, "Vzz_axis": "at 24° to its shortest bond (to Li)", "isotope": "79Br", "quadrupole_coupling_size_MHz": 37.0, "highest_NQR_line_MHz": 18.6}, "Br3": {"Vzz_1e21_V_per_m2": -3.12, "asymmetry": 0.35, "Vzz_axis": "towards a neighbouring Li", "isotope": "79Br", "quadrupole_coupling_size_MHz": 23.3, "highest_NQR_line_MHz": 11.9}, "Br4": {"Vzz_1e21_V_per_m2": 1.62, "asymmetry": 0.82, "Vzz_axis": "at 89° to its shortest bond (to K)", "isotope": "79Br", "quadrupole_coupling_size_MHz": 12.1, "highest_NQR_line_MHz": 6.67}, "Br5": {"Vzz_1e21_V_per_m2": -3.94, "asymmetry": 0.47, "Vzz_axis": "at 42° to its shortest bond (to Li)", "isotope": "79Br", "quadrupole_coupling_size_MHz": 29.4, "highest_NQR_line_MHz": 15.2}}}, "structure": {"cell": {"a": 4.734, "b": 18.61, "c": 12.656}, "sites": [["K", "4a", 0, 0.1512, 0], ["K", "4a", 0, 0.1894, 0.3044], ["Li", "4a", 0, 0.5, 0.3978], ["Ba", "4a", 0, 0.0972, 0.6325], ["Br", "4a", 0, -0.0182, 0.8455], ["Br", "4a", 0, 0.3401, 0.9724], ["Br", "4a", 0, 0.363, 0.3132], ["Br", "4a", 0, 0.2724, 0.6438], ["Br", "4a", 0, 0.527, 1.0931]], "relaxed_in": "r²SCAN+rVV10", "starting_structure": "a calculated one from the Alexandria database"}, "ground_state": {"method": "r²SCAN+rVV10", "program": "dft", "energy_above_hull_meV_per_atom": 18, "magnetic_order": "none"}, "notes_on_the_results": {"notes": ["By Löwdin's projections, Br1's p orbital along the axis of Vzz holds 1.92 electrons, and the two across it 1.88 each on average; Br2's p orbital along the axis of Vzz holds 1.91 electrons, and the two across it 1.85 each on average; Br5's p orbital along the axis of Vzz holds 1.89 electrons, and the two across it 1.86 each on average. These counts move charge from anions to cations, so they compare only between sites with like neighbours, and to about 0.03 electron. In our tests an imbalance of under 0.2 electron followed the gradient poorly.", "Where the asymmetry is near 1, Vzz's sign and axis say little.", "The remaining notes are on the crystal's structure and ground state.", "The crystal's relaxation moved far from the starting structure."]}, "run_times": {"this_property": ["r²SCAN+rVV10 single point with electric field gradients (18 atoms, 80 k-points): 23 s on 16 vCPUs (Intel Xeon).", "r²SCAN+rVV10 single point (18 atoms, 80 k-points): 37 s on 16 vCPUs (Intel Xeon).", "Together these used 16 vCPU-minutes."]}}